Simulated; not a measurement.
{"formula": "Mg6CuIn3", "space_group": "P2_1/m", "property": "electric field gradients and quadrupole couplings", "method": {"name": "r²SCAN", "program": "dft", "known_error": "In our tests on 74 crystals, 83 quadrupole couplings of various elements lay typically 10% from the measured ones, and within 25% four times in five, though small ones can be far off."}, "notes": ["The gradients are for atoms at rest. Vzz is the tensor's principal value of largest size. A coupling is the size of eQVzz/h, for the isotope's tabulated quadrupole moment Q (Stone, IAEA, INDC(NDS)-0833, 2021). A site's number counts its element's sites in the structure's order.", "Spin–orbit coupling is left out, which can move the gradients at and beside In. In our tests it moved some heavy elements' by next to nothing, and Bi's in Bi₂Se₃ by over half."], "caution": "Some of these results are doubtful; see the notes after them.", "structure": {"cell": {"a": 8.678, "b": 4.608, "c": 11.234, "beta": 101.65}, "sites": [["Mg", "2e", 0.0191, 0.25, 0.3574], ["Mg", "2e", 0.0787, 0.25, 0.0884], ["Mg", "2e", 0.3865, 0.25, 0.9841], ["Mg", "2e", 0.4331, 0.25, 0.596], ["Mg", "2e", 0.6782, 0.25, 0.231], ["Mg", "2e", 0.7849, 0.25, 0.5229], ["Cu", "2e", 0.1285, 0.25, 0.5967], ["In", "2e", 0.0801, 0.25, 0.8179], ["In", "2e", 0.3556, 0.25, 0.3199], ["In", "2e", 0.6685, 0.25, 0.859]], "relaxed_in": "r²SCAN", "starting_structure": "a calculated one from the Alexandria database"}, "values": {"sites": {"Mg1": {"Vzz_1e21_V_per_m2": 0.62, "asymmetry": 0.43, "isotope": "25Mg", "quadrupole_coupling_size_MHz": 2.98, "highest_NQR_line_MHz": 0.866}, "Mg2": {"Vzz_1e21_V_per_m2": 0.65, "asymmetry": 0.47, "isotope": "25Mg", "quadrupole_coupling_size_MHz": 3.11, "highest_NQR_line_MHz": 0.897}, "Mg3": {"Vzz_1e21_V_per_m2": 0.53, "asymmetry": 1.0, "isotope": "25Mg", "quadrupole_coupling_size_MHz": 2.53, "highest_NQR_line_MHz": 0.67}, "Mg4": {"Vzz_1e21_V_per_m2": -0.94, "asymmetry": 0.74, "isotope": "25Mg", "quadrupole_coupling_size_MHz": 4.52, "highest_NQR_line_MHz": 1.25}, "Mg5": {"Vzz_1e21_V_per_m2": -0.28, "asymmetry": 0.75, "isotope": "25Mg", "quadrupole_coupling_size_MHz": 1.34, "highest_NQR_line_MHz": 0.368}, "Mg6": {"Vzz_1e21_V_per_m2": -0.76, "asymmetry": 1.0, "isotope": "25Mg", "quadrupole_coupling_size_MHz": 3.68, "highest_NQR_line_MHz": 0.974}, "Cu": {"Vzz_1e21_V_per_m2": 1.09, "asymmetry": 0.96, "Vzz_axis": "at 70° to its shortest bond (to In)", "isotope": "63Cu", "quadrupole_coupling_size_MHz": 5.8, "highest_NQR_line_MHz": 3.32}, "In1": {"Vzz_1e21_V_per_m2": 9.86, "asymmetry": 0.74, "isotope": "115In", "quadrupole_coupling_size_MHz": 184, "highest_NQR_line_MHz": 29.2}, "In2": {"Vzz_1e21_V_per_m2": 5.53, "asymmetry": 0.05, "isotope": "115In", "quadrupole_coupling_size_MHz": 103, "highest_NQR_line_MHz": 17.2}, "In3": {"Vzz_1e21_V_per_m2": -7.18, "asymmetry": 0.45, "isotope": "115In", "quadrupole_coupling_size_MHz": 134, "highest_NQR_line_MHz": 22.0}}}, "ground_state": {"method": "r²SCAN", "program": "dft", "energy_above_hull_meV_per_atom": 87, "magnetic_order": "none"}, "notes_on_the_results": {"notes": ["At Cu, a coarser mesh of k-points changes the gradient by 8%.", "By Löwdin's projections, Cu's d orbitals hold 9.84 electrons, and dxy + dx²−y² − (dxz + dyz)/2 − dz² is −0.01, with z along the axis of Vzz. These counts move charge from anions to cations, so they compare only between sites with like neighbours, and to about 0.03 electron. A positive imbalance makes Vzz more positive, but uneven p orbitals, which aren't counted, often outweigh it.", "At Mg1, Mg2, Mg3, Mg4, Mg5, Mg6, In1, In2 and In3, a coarser mesh of k-points may change the gradient by up to a quarter, or by 0.04 × 10²¹ V/m² where it is small.", "Where the asymmetry is near 1, Vzz's sign and axis say little."]}, "run_times": {"this_property": ["r²SCAN single point with electric field gradients, 2 runs (20 atoms): 10 s (210 k-points) and 90 s (432 k-points) on 16 vCPUs.", "r²SCAN single point (20 atoms, 210 k-points): 15 s on 16 vCPUs (AMD EPYC).", "Together these used 31 vCPU-minutes."]}}